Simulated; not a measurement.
{"formula": "CrRh2S4", "space_group": "P4_122", "property": "relaxed structure and formation energy", "method": {"name": "r²SCAN", "program": "dft", "known_error": "On magnetic metals in our tests, it missed measured formation enthalpies by 0.08 eV per atom and volumes by 2% on average. Its competing phases and elements may have used any of our builds. Put on one zero, their energies agreed within 0.13 meV per atom in nine of ten, but about one magnetic run in fifty ended in another state."}, "notes": ["A learned potential took the relaxation's first steps, and DFT finished it. No distortion of lower symmetry was looked for, except any that an order of spins or orbitals brings, so the crystal may be unstable against one.", "The hull is built from a list of measured and predicted phases of these elements, in the same method. Most of those were relaxed by a learned potential and then loosely by DFT, which in a few left the potential's cell as it was.", "In our tests the cohesive energies of 22 transition metals missed by 0.4 eV per atom on average, and a compound carries its elements' errors in proportion.", "The states at the Fermi level are averaged over about 0.1 eV.", "A label such as Rh1 counts that element's sites, in the structure's order.", "Without a U, r²SCAN can turn an insulating sulfide or selenide with moments into a metal, as r²SCAN did GaV₄S₈ in our tests, though most such metals had no gap in HSE06 either.", "r²SCAN can give a metal moments that are too large, or that the real one lacks, and can choose the wrong order."], "caution": "Some of these results are doubtful; see the notes after them.", "structure": {"cell": {"a": 6.915, "c": 10.012}, "sites": [["Cr", "4a", 0, 0.2472, 0], ["Rh", "4b", 0.5, 0.2466, 0], ["Rh", "4c", 0.2543, 0.2543, 0.375], ["S", "8d", 0.0104, 0.2494, 0.7623], ["S", "8d", 0.2537, 0.4842, 0.9877]], "relaxed_in": "r²SCAN", "before_relaxation": {"source": "a calculated one from the Alexandria database", "space_group": "P4_122", "cell": {"a": 6.912, "c": 10.028}, "sites": [["Cr", "4a", 0, 0.2464, 0], ["Rh", "4b", 0.5, 0.2412, 0], ["Rh", "4c", 0.2556, 0.2556, 0.375], ["S", "8d", 0.0071, 0.245, 0.7631], ["S", "8d", 0.2514, 0.4821, 0.9884]]}}, "values": {"formation_energy_eV_per_atom": -0.651, "energy_above_hull_meV_per_atom": 114, "cohesive_energy_eV_per_atom": 4.39, "band_gap_eV": 0.0, "states_at_fermi_level_per_eV_per_atom": 0.47, "unenhanced_sommerfeld_coefficient_mJ_per_K2_per_mol_of_atoms": 1.11, "density_g_per_cm3": 5.36, "volume_Å3_per_atom": 17.1, "magnetic_order": "antiferromagnetic", "kind_of_order_is_decided_in_this_method": false, "net_moment_μB_per_formula_unit": 0.0, "dimensions_of_bonding": 3, "is_polar": false, "nearest_neighbours_Å": {"Rh–S": 2.27, "Cr–S": 2.38}, "neighbours": {"Cr": "6 S (4 at 2.38 and 2 at 2.40 Å) [CrS₆ octahedron, angles 86 to 94°]", "Rh1": "6 S (2 at 2.37 and 4 at 2.38 Å) [RhS₆ octahedron, angles 84 to 96°]", "Rh2": "4 S (2 at 2.27 and 2 at 2.29 Å) [RhS₄ tetrahedron, angles 106 to 112°]", "S1": "2 Rh at 2.29 and 2.38 Å and 2 Cr at 2.38 Å", "S2": "3 Rh (1 at 2.27, 1 at 2.37 and 1 at 2.38 Å) and 1 Cr at 2.40 Å"}, "shortest_distances_of_other_pairs_Å": {"Cr–Rh": 3.46, "Cr–Cr": 3.48, "Rh–Rh": 3.52}, "lowest_mixture_of_other_formulas": [{"formula": "Rh3S4", "space_group": "C2/m", "share_of_atoms": 0.543, "formation_energy_eV_per_atom": -0.619, "structure_is_from": "the Materials Project"}, {"formula": "Cr2S3", "space_group": "R-3", "share_of_atoms": 0.357, "formation_energy_eV_per_atom": -1.044, "structure_is_from": "the Materials Project"}, {"formula": "Rh17S15", "space_group": "Pm-3m", "share_of_atoms": 0.099, "formation_energy_eV_per_atom": -0.553, "structure_is_from": "the Materials Project"}], "energy_above_that_mixture_meV_per_atom": 114}, "notes_on_the_results": {"notes": ["Through its 6 S, Cr shares edges with 2 Cr and 4 Rh, and corners with 6 Rh. Through its 6 S, Rh1 shares edges with 4 Cr and 2 Rh, and corners with 6 Rh (Rh–S–Rh 120 to 125°). Through its 4 S, Rh2 shares corners with 6 Cr and 6 Rh (Rh–S–Rh 120 to 125°).", "The formation energy is relative to antiferromagnetic bcc Cr, fcc Rh and orthorhombic S₈.", "Another structure of this formula, one built by analogy with a form of CrRh₂Se₄, in space group C2/m, lies 26 meV per atom below the crystal. That structure has a formation energy of −0.676 eV per atom and 16.8 Å³ per atom, and is listed with 7 atoms in its primitive cell. On its own mesh of k-points, that structure's gap is zero in r²SCAN (a full calculation may find another magnetic order, and a gap that differs by about 1 eV).", "The magnetic order is undecided, since the lowest states are too close to rank with confidence."]}, "run_times": {"relaxation_and_ground_state": ["The learned potential PET-OMat, first guess at the structure, which DFT may not use (28 atoms): 8 s on 4 vCPUs (AMD EPYC).", "r²SCAN single point, 2 runs (28 atoms): 29 s (96 k-points, light settings) and 93 s (36 k-points, spin-polarised) on 4 vCPUs.", "r²SCAN single point, 13 runs (spin-polarised): from 16 s (28 atoms, 96 k-points, light settings) to 5.7 min (56 atoms, 54 k-points, light settings) on 16 vCPUs, summing to 18 min.", "r²SCAN relaxation, 2 runs (spin-polarised, 6 steps): 39 s (28 atoms, 96 k-points) and 5.6 min (56 atoms, 54 k-points) on 16 vCPUs.", "r²SCAN single point with band energies (56 atoms, 96 k-points, bands at 54 k-points, spin-polarised): 6.8 min on 16 vCPUs (Intel Xeon).", "Together these used 8.4 vCPU-hours."]}}